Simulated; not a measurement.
{"formula": "Ba3Fe3TaSi2O14", "space_group": "P321", "property": "a calculation that gave no result", "of": {"calculation": "magnetocrystalline anisotropy", "settings": {"functional": "r2SCAN", "self-consistent": false}}, "method": {"name": "magnetocrystalline anisotropy, for the crystal as relaxed in r²SCAN+U (U = 2.5 eV on Fe)", "program": "dft"}, "notes": ["The remaining notes are on the crystal's structure and ground state.", "In our tests on oxides, the gap in r²SCAN with a U missed measured ones by 0.5 eV on average, and was about as often too wide as too narrow.", "r²SCAN+U can choose the wrong magnetic order, or give one to a crystal that really has none."], "caution": "The crystal's structure or ground state is in some doubt; see the notes after the results.", "structure": {"cell": {"a": 8.58, "c": 5.248}, "sites": [["Ba", "3e", 0.4321, 0, 0], ["Fe", "3f", 0.7477, 0, 0.5], ["Ta", "1a", 0, 0, 0], ["Si", "2d", "1/3", "2/3", 0.5232], ["O", "2d", "1/3", "2/3", 0.2188], ["O", "6g", 0.101, 0.2158, 0.2233], ["O", "6g", 0.177, 0.7017, 0.6474]], "relaxed_in": "r²SCAN+U (U = 2.5 eV on Fe)", "starting_structure": "a calculated one from the Materials Project"}, "ground_state": {"method": "r²SCAN+U", "program": "dft", "energy_above_hull_meV_per_atom": 0, "magnetic_order": "ferrimagnetic", "kind_of_order_is_decided_in_this_method": false}, "notes_on_the_results": {"notes": ["The anisotropy is not settled, since the spins' response to spin–orbit coupling comes out unstable. An unstable response may be the method's fault, or the calculated collinear order may be no minimum.", "The remaining notes are on the crystal's structure and ground state.", "The magnetic order is undecided, since most of the net moment is that of Fe spins, alone or in chains or layers, on which the other spins' couplings largely cancel, and no order was obtained that differs only in that these alternate.", "A non-collinear magnetic order, of which none was calculated, is likely to be lower."]}, "run_times": {"this_calculation": ["r²SCAN single point with force-theorem magnetic anisotropy, stopped by an error, 3 runs (23 atoms, 36 k-points, spin-polarised): 43 to 63 s each on 16 vCPUs (AMD EPYC), summing to 2.8 min."]}}